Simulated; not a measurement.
{"material": "amorphous Ti₆₁Ta₃₃Nb₆ oxide", "nominal_atomic_percent": {"Nb": 1.88, "O": 68.7, "Ta": 10.33, "Ti": 19.09}, "how_its_cells_were_made": "The learned potential PET-MAD-S 1.6 cooled 6 melts of about 99 atoms (starting temperature 3800 to 4500 K) at 83 to 98 K/ps, with its pressure corrected to DFT's, to 45% of their starting temperature, and then to 300 K in a few ps. VASP, in r²SCAN+rVV10 without spin, then relaxed each glass's atoms and volume at 0 K. Springs kept the hot anions from pairing. So fast a quench leaves more disorder than a real glass has, and the composition may really crystallise or unmix.", "cell": "Number 2 of 6. One cell's values scatter about the glass's.", "atoms_in_the_cell": {"Nb": 2, "O": 68, "Ta": 10, "Ti": 19}, "structure": {"method": "A learned potential's quench, last relaxed in r²SCAN+rVV10 by our DFT code.", "cubic_cell_side_angstrom": 10.654, "positions_angstrom": {"Nb": [[7.92, 9.24, 3.24], [1.38, 4.98, 1.39]], "O": [[0.06, 0.34, 10.59], [7.3, 6.0, 1.18], [7.48, 9.84, 7.03], [3.05, 8.74, 1.12], [7.37, 9.34, 1.11], [0.81, 3.57, 0.28], [10.23, 5.72, 0.68], [6.7, 4.17, 5.73], [6.37, 7.78, 3.1], [9.66, 0.62, 5.87], [8.51, 2.76, 3.95], [4.21, 5.93, 6.51], [1.41, 10.59, 3.74], [0.09, 1.92, 2.26], [10.45, 4.15, 5.56], [1.22, 2.05, 6.99], [5.76, 4.5, 2.31], [9.78, 10.13, 8.32], [6.42, 8.29, 9.28], [10.21, 5.28, 8.86], [2.63, 3.39, 2.23], [3.42, 2.98, 6.47], [2.36, 0.67, 1.04], [3.17, 2.4, 9.23], [8.56, 3.58, 1.2], [5.34, 3.79, 7.76], [3.79, 1.02, 3.28], [6.64, 6.06, 7.78], [2.64, 0.13, 6.1], [8.31, 5.59, 3.91], [3.14, 5.12, 8.74], [0.75, 8.51, 10.51], [6.06, 10.17, 3.27], [0.86, 7.21, 8.07], [8.47, 8.89, 4.93], [0.59, 9.35, 5.85], [10.28, 6.79, 5.4], [4.88, 0.75, 7.75], [5.87, 2.42, 10.38], [8.38, 1.09, 0.65], [7.58, 2.35, 7.52], [2.79, 7.81, 5.98], [6.25, 1.17, 5.42], [8.89, 7.53, 10.05], [5.75, 8.13, 6.06], [7.72, 4.34, 9.64], [8.71, 4.87, 6.92], [8.76, 0.21, 3.05], [3.21, 5.82, 1.9], [1.39, 2.31, 4.46], [1.55, 5.2, 6.85], [3.48, 7.66, 9.11], [5.11, 5.84, 4.18], [5.17, 4.87, 10.5], [1.8, 6.23, 10.62], [4.87, 3.18, 4.19], [1.08, 7.86, 3.47], [9.71, 2.46, 9.24], [2.89, 4.64, 4.64], [5.06, 10.44, 0.85], [2.28, 10.52, 8.83], [7.25, 0.37, 9.27], [8.82, 7.66, 7.3], [5.22, 7.61, 0.87], [3.78, 8.59, 3.79], [0.46, 5.27, 2.99], [6.56, 2.02, 2.14], [9.07, 7.83, 2.55]], "Ta": [[7.26, 7.72, 0.23], [6.61, 3.88, 0.68], [9.7, 4.08, 10.23], [5.57, 1.41, 3.69], [3.06, 1.21, 7.73], [0.87, 0.78, 5.56], [6.94, 7.82, 7.54], [2.69, 6.67, 7.69], [1.97, 1.52, 2.6], [9.46, 9.45, 6.62]], "Ti": [[1.7, 3.66, 5.79], [9.26, 0.75, 9.62], [10.38, 5.75, 6.9], [0.05, 7.01, 9.91], [4.47, 7.35, 5.13], [4.86, 9.1, 2.03], [4.78, 4.19, 5.88], [2.03, 8.9, 4.51], [6.58, 0.71, 0.25], [8.95, 1.93, 2.34], [6.64, 0.83, 7.23], [7.22, 4.16, 7.76], [8.55, 4.13, 5.08], [4.26, 3.85, 9.24], [6.74, 6.02, 3.01], [3.45, 7.23, 0.29], [3.9, 4.55, 3.12], [1.61, 10.13, 10.48], [10.21, 6.78, 3.6]]}}, "density": {"method": "The volume that VASP's r²SCAN+rVV10 gave after the learned potential's quench.", "known_error": "It was 4% from the measured density (root mean square) in 45 oxide glasses and dense films.", "g_per_cm3": 5.48}, "thermal_conductivity": {"method": "Calculated by the harmonic theory of Allen and Feldman, in r²SCAN+rVV10 without spin, by our plane-wave PAW DFT code. That relaxed the cell's atoms again at its volume, to 0.003 eV/Å, and found its force constants by perturbation theory, at 500 eV and Γ. They were interpolated to 4×4×4 wavevectors, with the long-ranged forces of the Born charges. A mode's diffusivity sums its couplings to the others by the heat flux, and we gave that sum's delta function a Gaussian's standard deviation of 1.2 meV, which is four spacings of the lower half of the modes. The modes have Bose–Einstein statistics, and the structure is frozen at every temperature. Anharmonicity, the long free paths of sound waves, any electrons' heat and a film's interfaces are left out.", "known_error": "It usually reads low, and it failed its check on films. For about 55 bulk oxide glasses at room temperature, it gave a median 0.8 of the measured value, and 0.65 to 1.1 for eight in ten. About a quarter of those were measured as diffusivities, which we multiplied by our own heat capacities. For 19 oxide and nitride films the median was 0.8 too, but that range was 0.5 to 1.6, and it predicted the changes between one laboratory's films no better than assuming none. In–Zn and In–Ga–Zn oxides read 0.45 to 0.75, and no oxide of Hf or Zr could be checked. Other temperatures are nearly unchecked, and the cold values can be much lower still, as Si₃N₄'s was at 100 K.", "at_300_k_w_per_m_k": 0.941, "along_x_y_and_z_at_300_k_w_per_m_k": [1.04, 0.91, 0.875], "by_temperature_w_per_m_k": {"100 K": 0.424, "150 K": 0.617, "200 K": 0.76, "250 K": 0.865, "300 K": 0.941, "400 K": 1.04, "500 K": 1.09, "600 K": 1.13}}, "dielectric_response": {"method": "Perturbation theory in r²SCAN+rVV10 by our DFT code, on a shifted 2×2×2 mesh, with the ions' part from the harmonic modes at Γ. One soft mode can dominate that part in a cell.", "known_error": "These weren't themselves checked against measurements. In 356 oxide cells both constants were a median 2% above those of a method in VASP, whose static constant erred by about 25% against measured oxides. That one was 1.6 to 1.8 times too high for five of nine films with much La or Zr, and only 0.4 to 0.6 of the four highest measured constants, those of Nb₂O₅, SrTa₂O₆, LaLuO₃ and a bismuth borate.", "electronic_dielectric_constant": 5.15, "static_dielectric_constant": 25.6, "mean_born_charges_e": {"Nb": 5.88, "O": -2.63, "Ta": 6.47, "Ti": 5.4}}, "run_times": ["r²SCAN+rVV10 relaxation, perturbation theory with a field and Allen–Feldman sums in our DFT code (99 atoms): 526 s on 16 vCPUs (AMD EPYC)."]}